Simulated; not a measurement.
{"formula": "SrBi5O9", "space_group": "P1", "property": "effective masses", "method": {"name": "r²SCAN+rVV10 without spin–orbit coupling or phonons, as the bare bands' conductivity masses, averaged over each edge's carriers at 300 K", "program": "The DFT code and BoltzTraP2 26.3.1", "known_error": "We have no test on magnets or on bands as narrow as its electrons' and holes', whose masses depend strongly on the functional, and whose real carriers often hop as small polarons."}, "notes": ["A carrier's mass is the harmonic mean over directions.", "The distance to the next band is the least at one k-point, among the states within 0.1 eV of the edge.", "Spin–orbit coupling on its heavy atoms can change the masses markedly.", "The moments are held in their order, which a real crystal may have lost at 300 K. Another order, even of nearly the same energy, can halve or double a heavy mass.", "Values are capped at 50 mₑ. A heavier mass is only rough, and the interpolation's noise can make it far too light.", "The remaining notes are on the crystal's structure and ground state.", "The ground state's band edges weren't searched for again with spin–orbit coupling, so its gap with that may be too wide. The ground state's two gaps alone don't show whether spin–orbit coupling has inverted the bands.", "Where the moments lie on non-metals, the gap in r²SCAN+rVV10 can be far narrower than a hybrid functional's.", "r²SCAN+rVV10 can choose the wrong magnetic order, or give one to a crystal that really has none."], "caution": "Some of these results are doubtful; see the notes after them.", "structure": {"cell": {"a": 4.06, "b": 6.722, "c": 9.657, "alpha": 81.25, "beta": 77.74, "gamma": 89.13}, "sites": [["Sr", "1a", 0, 0, 0], ["Bi", "1a", 0.1295, 0.4011, 0.653], ["Bi", "1a", 0.3332, 0.1252, 0.33], ["Bi", "1a", 0.5155, 0.4981, 0.9953], ["Bi", "1a", 0.6625, 0.9061, 0.6658], ["Bi", "1a", 0.8094, 0.5855, 0.314], ["O", "1a", -0.0066, 0.3629, 0.8713], ["O", "1a", 0.1844, 0.0665, 0.6827], ["O", "1a", 0.3303, 0.4829, 0.2716], ["O", "1a", 0.4497, 0.1697, 0.1063], ["O", "1a", 0.567, 0.8559, 0.8843], ["O", "1a", 0.5863, 0.5739, 0.6597], ["O", "1a", 0.7641, 0.2659, 0.41], ["O", "1a", 0.8367, 0.9106, 0.2909], ["O", "1a", 0.9124, 0.613, 0.09]], "relaxed_in": "r²SCAN+rVV10", "starting_structure": "a calculated one from the Alexandria database"}, "values": {"electron_mass_mₑ": 12, "electron_masses_by_direction_mₑ": {"at 6° from b": 5.3, "at 8° from a": 19, "at 5° from the normal to the ab plane": "over 50"}, "electron_mass_within_layers_mₑ": 8.4, "electron_density_of_states_mass_mₑ": 13, "effective_density_of_conduction_states_at_300_K_per_cm3": 1.2e+21, "distance_to_the_next_conduction_band_of_its_spin_eV": 1.42, "hole_mass_mₑ": 6.4, "hole_masses_by_direction_mₑ": {"at 14° from the normal to the bc plane": 3.0, "at 36° from b": 11, "at 33° from the normal to the ab plane": 27}, "hole_mass_within_layers_mₑ": 4.8, "hole_density_of_states_mass_mₑ": 5.8, "effective_density_of_valence_states_at_300_K_per_cm3": 3.5e+20, "distance_to_the_next_valence_band_of_its_spin_eV": 0.02}, "ground_state": {"method": "r²SCAN+rVV10", "program": "dft", "energy_above_hull_meV_per_atom": 95, "magnetic_order": "antiferromagnetic", "kind_of_order_is_decided_in_this_method": false}, "notes_on_the_results": {"notes": ["Electrons: 5.35 mₑ at 6° from b, 18.9 at 8° from a and 110 at 5° from the normal to the ab plane, with a harmonic mean of 12.1. Within the layers the mass runs from 5.35 mₑ at 6° from b to 19.0 at 7° from a, with a harmonic mean of 8.36. Their density-of-states mass, with all bands and valleys, is 12.8 mₑ. At the edge's own wavevector, the next band of its spin lies 1.71 eV higher. Among the states within 0.1 eV of the edge, that vertical distance falls to about 1.42 eV.", "The gap of these bands, 0.82 eV, is well under HSE06's, 1.57, so their edges may be other states than the real ones, or have other shapes.", "The magnetic cell is twice as large as the crystal's primitive cell. That folds the bands, so the next band can be the same one, brought from another wavevector.", "The remaining notes are on the crystal's structure and ground state.", "Learned potentials relaxed some other structures of this formula and put them higher, and DFT didn't calculate them, so one may still be lower.", "The magnetic order is undecided, since the lowest states are too close to rank with confidence.", "The gap depends on the order: in r²SCAN+rVV10 and on the same k-points, another state, with a net moment of 1.0 μB per formula unit, has a gap that is 0.34 eV narrower."]}, "run_times": {"this_property": ["r²SCAN+rVV10 single point with band energies, 6 runs (30 atoms, 81 k-points, spin-polarised): from 69 s (bands at 1 k-point) to 5.1 min (bands at 320 k-points) on 16 vCPUs (AMD EPYC), summing to 20 min.", "BoltzTraP2, band interpolation and Boltzmann transport (30 atoms, 12 bands, 454 irreducible k-points): 6 s on 4 vCPUs (Intel Xeon).", "Together these used 5.4 vCPU-hours."]}}